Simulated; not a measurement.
{"formula": "Y4Sc2C3S3", "space_group": "C2/c", "property": "band gap", "method": {"name": "HSE06, without phonons or spin–orbit coupling, but for the values that name the coupling", "program": "dft"}, "notes": ["Coordinates of k are in the reciprocal axes of the conventional cell."], "structure": {"cell": {"a": 10.874, "b": 6.277, "c": 13.126, "beta": 105.95}, "sites": [["Y", "8f", 0.1188, 0.0842, 0.1061], ["Y", "8f", 0.215, 0.0822, 0.3939], ["Sc", "8f", 0.0496, 0.4181, 0.9029], ["C", "4c", 0.25, 0.25, 0], ["C", "8f", 0.079, 0.2631, 0.5], ["S", "4e", 0, 0.9007, 0.25], ["S", "8f", 0.159, 0.4242, 0.2503]], "relaxed_in": "r²SCAN", "starting_structure": "a calculated one from the Open Quantum Materials Database"}, "values": {"band_gap_eV": 0.63, "gap_type": "indirect", "valence_top_at": "Γ", "conduction_bottom_at": "zone-boundary point k = (1, 0, 0)", "least_direct_gap_eV": 1.05, "least_direct_gap_at": "zone-boundary point k = (1, 0, 0)", "band_gap_with_spin_orbit_eV": 0.61}, "ground_state": {"method": "r²SCAN", "program": "dft", "energy_above_hull_meV_per_atom": 51, "band_gap_eV": 0.28, "magnetic_order": "none"}, "notes_on_the_results": {"notes": ["The gap with spin–orbit coupling is HSE06's, less the 0.02 eV that the coupling takes from the gap in r²SCAN on this structure."], "on_the_method": {"known_error": "In our tests on 27 semiconductors to which it gave under 1 eV, HSE06 missed the measured gap by 0.2 eV on average."}}, "run_times": {"this_property": ["HSE06 single point with band energies (24 atoms, 50 k-points, bands at 4 k-points): 41 s on 32 vCPUs (AMD EPYC).", "r²SCAN+SOC single point with band energies (24 atoms, 48 k-points, with a search for the band edges over many further k-points): 49 s on 16 vCPUs (AMD EPYC).", "Together these used 35 vCPU-minutes.", "Of these, the runs added for a study of the band edges with spin–orbit coupling (methods run: r²SCAN+SOC) used 13 vCPU-minutes.", "A calculation may also rest on runs that weren't added for it."]}}